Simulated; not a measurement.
{"formula": "Zn4TeSe3", "space_group": "R3m", "property": "point defect", "of": {"defect": "Se on Zn's site", "site": ["Zn", "3a", 0, 0, 0.4943]}, "method": {"name": "r²SCAN+rVV10 supercell at one k-point, searched from several starting structures in PBEsol, corrected for its size, and set against HSE06's band edges", "program": "VASP 6.6.1, with our DFT code for the band edges and the permittivity, and pydefect 0.10.1 for the correction", "known_error": "This sort of defect wasn't checked systematically, but donors' levels deeper than 0.1 eV were 0.4 eV from measured ones on average, and anion vacancies' 0.6 eV; formation energies were 0.5 eV off for Schottky and Frenkel pairs, nearly all in halides, and a like calculation of neutral oxygen vacancies was 0.8 eV off."}, "notes": ["Charges from +4 to −2 were calculated, in a supercell of 56 atoms whose images lie 10.8 Å apart. There, at one mean-value k-point, away from Γ, VASP relaxed 27 defect structures with PBEsol, and then, with r²SCAN+rVV10, the best at each charge that the defect held. A relaxation stops, often at its first step in the second functional, once it is predicted to gain under 4 meV more in the first or 8 meV in the second, and that gain is counted. One that runs out of steps may have up to 50 meV left. The size correction (after Kumagai and Oba) uses a static permittivity of 9.6 to 9.8 by axis. Of three sites it is on the one that is lowest at a charge of +4, by 0.53 and 0.67 eV in PBEsol. Its other charges were started only there, and on another site its levels may differ. Of the four sites that Zn has, only three were calculated.", "The remaining notes are on the crystal's structure and ground state.", "Without spin–orbit coupling, a narrow gap in r²SCAN+rVV10 of a compound of Sb, Te, Hg or Tl can be too wide as well as too narrow.", "With spin–orbit coupling a gap in r²SCAN+rVV10 is usually too narrow, so it needn't be nearer the real one than the gap without."], "caution": "Some of these results are doubtful; see the notes after them.", "structure": {"cell": {"a": 4.07, "c": 39.843}, "sites": [["Zn", "3a", 0, 0, 0], ["Zn", "3a", 0, 0, 0.2418], ["Zn", "3a", 0, 0, 0.4943], ["Zn", "3a", 0, 0, 0.7469], ["Te", "3a", 0, 0, 0.3077], ["Se", "3a", 0, 0, 0.061], ["Se", "3a", 0, 0, 0.5557], ["Se", "3a", 0, 0, 0.8083]], "relaxed_in": "r²SCAN+rVV10", "starting_structure": "a calculated one from the Alexandria database"}, "values": {"host_band_gap_eV": 1.52, "stable_charges": [0, -1, -2], "further_charges_may_be_stable": true, "transition_levels": [{"charges": "0/-1", "above_valence_band_eV": 0.9, "below_conduction_band_eV": 0.61}, {"charges": "-1/-2", "above_valence_band_eV": 1.12, "below_conduction_band_eV": 0.4}], "formation_energy_with_fermi_level_at_valence_band_top_eV": {"+2": 3.7, "0": 2.78, "-1": 3.69, "-2": 4.8}, "formation_energy_with_fermi_level_in_mid_gap_eV": 2.78, "growth_for_these_energies": {"favours_the_defect": "most", "chemical_potentials_from_elements_at_0_K_eV": {"Se": -0.59, "Zn": -1.07}, "in_equilibrium_with": ["the phases into which the crystal would decompose, in its place", "elemental Te", "solid ZnSe from the Materials Project"]}, "opposite_growth": {"chemical_potentials_from_elements_at_0_K_eV": {"Se": -1.66, "Zn": 0.0}, "in_equilibrium_with": ["the phases into which the crystal would decompose, in its place", "elemental Zn", "solid ZnTe from the Materials Project"], "adds_to_formation_energy_eV": 2.14}, "unpaired_electrons": {"0": 0, "-1": 1, "-2": 0}, "capture_of_a_carrier": {"charge_before": -1, "captures": "hole", "zero_phonon_line_eV": 0.9, "relaxation_energy_eV": 0.82, "mean_phonon_energy_meV": 13, "huang_rhys_factor": 65.1, "classical_barrier_to_nonradiative_capture_eV": 0.0, "emission_peak_if_radiative_eV": null, "emission_width_at_300_K_eV": null}}, "ground_state": {"method": "r²SCAN+rVV10", "program": "our DFT code", "energy_above_hull_meV_per_atom": 23, "magnetic_order": "none"}, "notes_on_the_results": {"notes": ["Aligned by the mean electrostatic potential, HSE06's valence-band top lies 0.25 eV below r²SCAN+rVV10's, and its conduction-band bottom 0.27 eV above r²SCAN+rVV10's, whose gap is 1.00 eV with the supercell's settings. These values leave out spin–orbit coupling, which narrows the ground state's gap by 0.27 eV. Unless it is said below, a deep level stays put while those edges move, so its depth changes by that edge's shift.", "No positive state was found to be stable in the gap (though the crossing (+2/0) lies only 0.46 eV inside the valence band).", "At a charge of 0, it has 3 Se at 2.52 to 2.60 Å, where Zn had 4 Se at 2.47 Å (of which 1 Se is now 3.40 Å away), and lies 0.9 Å off the site. At a charge of −1, with one unpaired electron and 59% of the atoms' spin on one Se, it has 3 Se at 2.49 to 3.01 Å, where Zn had 4 Se at 2.47 Å (of which 1 Se is now 3.39 Å away), and lies 1.1 Å off the site. At a charge of −2, it has 2 Se at 2.46 to 2.83 Å and 2 Zn at 2.54 to 2.63 Å, where Zn had 4 Se at 2.47 Å (of which 2 Se are now 3.42 to 3.49 Å away), and lies 1.5 Å off the site, and one Se atom has moved 1.2 Å away from the defect's site.", "These energies put the crystal 23 meV per atom above its competing phases of other formulas, which is within the functional's error, so it is taken as level with them, which narrows the chemical potentials' range or fixes them.", "At a charge of −1 the defect can capture a hole from the valence-band top, which frees 0.90 eV. The atoms then move, by 7.6 amu^½ Å in mass-weighted distance, and give 0.82 eV to phonons, so the emission peaks at 0.08 eV. Of that relaxation, 0.06 eV is the correction for the cell's size, mostly for the ions' polarisation beyond it. The motion and its forces are only those within the cell. By the forces that set off that motion, the phonons' mean energy is 13 meV, and so the Huang–Rhys factor is 65. That makes the band 0.24 eV wide at half its height in the cold, and 0.49 eV at 300 K. The two states' parabolas cross 0.00 eV up, which is the classical barrier to capture without light. Any error in HSE06's gap passes into these energies. Stiff modes rule the phonons' mean energy, so the Huang–Rhys factor is a lower bound. By these energies so much of what the capture frees goes to phonons that it would hardly give light, so its peak and width are only for information. In our tests in GaN, this method's emission peaks were 0.15 to 0.9 eV too low.", "A separate search, for the crystal's doping limits, found this defect lower, with a formation energy at the valence-band top of 2.37 eV at a charge of +2 and 2.31 eV at +1, though perhaps on another site. So a stable charge or a level may be missing or wrong here.", "The charge −1 is stable by only 0.11 eV, which is within this method's error, so it may not be stable at all. Only the nearest neighbours are listed, so longer bonds may be left out."]}, "run_times": {"this_property": ["Our DFT code, r²SCAN single point, 2 runs (8 atoms): 8 s (64 k-points) and 9 s (256 k-points) on 4 vCPUs.", "Our DFT code, r²SCAN single point with band energies, 3 runs (8 atoms): from 7 s (64 k-points, bands at 3 k-points) to 22 s (64 k-points, bands at 48 k-points) on 4 vCPUs, summing to 36 s.", "Our DFT code, HSE06 single point (8 atoms, 100 k-points): 50 s on 16 vCPUs (AMD EPYC).", "Our DFT code, r²SCAN DFPT Γ-point phonons, permittivity and Born charges with their ground state (8 atoms, 128 k-points, 432-point k-mesh for the density and further k-points of its own for the field's response): 63 s on 16 vCPUs (AMD EPYC).", "pydefect, finite-size charge corrections, 25 runs: 2 to 3 s each on 4 vCPUs (AMD EPYC), summing to 73 s.", "Its runs, timed or not, include those on the perfect crystal, and any on an element, but not those behind its hull of competing phases."]}}